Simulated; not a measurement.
{"material": "amorphous SiO₂/largely crystalline HfO₂ with an oxide layer of 50% Pb and 50% Ti", "family": "dipole layers between amorphous silica and largely crystalline hafnia", "design": {"dopant": "Ti", "codopant": "Pb", "share": 50}, "added_cations_1e14_per_cm2": {"Pb": 3.63, "Ti": 3.63}, "method": "Learned potentials made this structure. NEP89 quenched the two films, and PET-MAD relaxed them, and then, with every mass set to 25 u, melted the middle of the stack at 5000 K, held it at 3200 K for 4.5 ps, cooled it to 1400 K in 9 ps and then to 100 K, and relaxed it. r²SCAN at 500 eV (PAW, Γ point, dipole correction) then relaxed it for up to 12 steps, towards 0.12 eV/Å. Atoms tagged 0 stayed where the potentials put them, and those tagged 2 moved as one body. The undoped stacks' and crystalline oxides' values were calculated beforehand in the DFT code, with the same PAW files. A threshold shift is the vacuum step of a blank, which is the same stack with a layer of HfO₂, less this stack's.", "check_against_measurements": "This method missed its check: for six elements, differences between mean shifts were 0.32 V off, where 0.25 was allowed and predicting no change gives 0.44. That supports a large change's direction, and not its size. The other quantities are unchecked. No measured shift was compared for Pb. Measured with Ti alone, in other stacks: about +0.25 V for 1 nm of its oxide (Maeng et al., Applied Physics Letters 96, 082905, 2010).", "limits": "There is no silicon channel, gate metal or fixed charge, and the layer was put at the interface by hand. The potentials have no explicit long-range electrostatics. PET-MAD's energies favour large dipoles more than r²SCAN's do, so it probably exaggerates differences between layers. The slab's free faces can set its gap. The melt's height is fixed by an assumed volume for each oxide, which the added thickness mostly repeats.", "note": "This is one small glass. Its step scatters from glass to glass by 0.6 to 1.2 V, depending on the layer, so only the mean of many is a prediction. A state's shares are as the DFT code divides it among the atoms, and another division would give other shares.", "zero_of_the_shifts": "The blank only adds HfO₂ to HfO₂, which should shift nothing, yet its vacuum step lies 0.26 ± 0.05 V from that of the stack with no layer, for an unknown cause. So the zero of these shifts is unsure by about that much, and those from the blank were mostly more negative than the measured ones.", "threshold_shift_of_all_cells_V": {"mean": -0.456, "standard_error": 0.061, "cells": 127, "mean_from_the_stack_with_no_layer": -0.196}, "r2SCAN": {"vacuum_step_hafnia_less_silica_eV": -1.555, "slab_gap_eV": 2.939, "highest_filled_state_shares": {"O": 0.76, "Si": 0.01, "Hf": 0.03, "Pb": 0.2, "Ti": 0.0}, "lowest_empty_state_shares": {"O": 0.19, "Si": 0.0, "Hf": 0.05, "Pb": 0.0, "Ti": 0.75}, "threshold_shift_V": 0.204, "largest_force_left_eV_per_angstrom": 0.117, "dopants": {"Pb": {"effective_coordination_number": 3.71, "oxygen_bond_angstrom": 2.375, "share_of_its_oxygens_on_Si": 0.47, "share_of_its_oxygens_on_Hf": 0.47}, "Ti": {"effective_coordination_number": 4.6, "oxygen_bond_angstrom": 1.892, "share_of_its_oxygens_on_Si": 0.17, "share_of_its_oxygens_on_Hf": 0.78}}, "Si_O_Si_bridges": 43, "oxygens_on_one_Si": 10, "O_O_bonds": 0}, "structure_from_the_learned_potentials": {"cell_angstrom": [10.5, 10.5, 29.0], "elements": "O O O O Si O O Si O Si O Si O O O O O Si Si O O Si Si Si O Si O O O Si O O O Si Si O O O Si O Si O O Si O Si O O Si O O O O O Si O O O O O O Si O Si Si O O O Si O O Si O O Hf O O O O O Hf O Hf Hf O O O Hf Hf O Hf Hf O O Hf Hf O O O O O O O O O Hf O O Hf Hf O O O O O O O Hf O O O Hf Hf Hf O Hf Hf O O O Hf O O O Hf O O O Hf O Hf O Hf O O Pb O O O O Pb O Ti O Ti Pb Ti O O O O O Pb Ti", "tags": "11101010110011101010101001111111010100000111000000000001100111001111000111221212221211212222211111112212122121221211212111211122221221122111212211111111111111111111", "positions_angstrom": [[2.279, 5.634, 17.933], [8.053, 8.298, 9.689], [9.768, 2.164, 12.058], [5.884, 2.443, 5.458], [0.77, 2.347, 11.359], [0.564, 1.267, 5.373], [6.184, 4.709, 9.914], [8.22, 1.629, 8.258], [8.594, 5.837, 9.224], [4.667, 5.272, 10.136], [4.979, 0.571, 7.223], [3.121, 4.092, 7.641], [3.41, 10.006, 11.672], [3.496, 8.927, 9.112], [9.879, 7.782, 14.527], [8.508, 2.124, 5.218], [6.636, 9.014, 11.861], [9.2, 8.319, 5.835], [1.771, 8.456, 8.98], [8.0, 7.351, 5.229], [5.078, 0.212, 9.891], [5.835, 0.018, 8.476], [7.841, 8.178, 11.305], [1.862, 1.843, 8.735], [3.276, 1.653, 5.589], [4.75, 7.907, 8.807], [8.343, 1.969, 9.81], [3.53, 4.83, 9.057], [9.211, 8.538, 12.117], [10.063, 8.976, 13.471], [8.348, 4.141, 11.274], [1.524, 7.115, 9.769], [7.012, 6.582, 7.506], [7.629, 5.288, 10.401], [3.934, 6.487, 6.128], [1.618, 9.866, 9.821], [9.583, 1.3, 7.455], [5.411, 6.386, 5.433], [4.66, 1.943, 6.408], [0.157, 7.94, 5.186], [6.974, 6.236, 5.905], [1.504, 1.171, 12.225], [3.093, 1.497, 9.716], [8.32, 2.494, 11.345], [1.915, 0.639, 7.644], [9.534, 1.0, 5.851], [1.792, 3.168, 7.773], [2.84, 7.321, 5.268], [8.152, 7.243, 8.466], [7.395, 0.229, 8.07], [2.162, 9.77, 5.383], [4.149, 7.168, 7.569], [7.429, 4.682, 5.587], [3.195, 5.057, 6.353], [1.643, 8.293, 5.766], [3.631, 1.345, 16.393], [4.9, 6.898, 10.035], [9.048, 9.944, 5.584], [7.467, 2.858, 7.5], [7.461, 6.551, 11.437], [4.149, 4.914, 11.626], [3.33, 10.391, 10.066], [4.41, 3.12, 7.497], [1.981, 0.748, 5.998], [3.07, 1.568, 14.87], [0.622, 2.021, 9.772], [5.907, 8.874, 8.335], [2.789, 5.067, 14.077], [7.337, 3.072, 5.892], [9.196, 7.953, 7.438], [1.437, 8.235, 7.362], [2.187, 10.297, 12.731], [5.707, 4.67, 14.267], [0.276, 8.895, 20.096], [2.088, 0.471, 23.386], [0.336, 6.869, 23.81], [5.777, 5.66, 17.878], [2.092, 9.717, 21.802], [9.234, 3.545, 18.349], [5.589, 9.725, 21.798], [9.087, 0.472, 23.384], [5.589, 7.198, 21.999], [7.549, 2.196, 18.474], [5.588, 0.474, 23.383], [7.365, 5.844, 19.928], [7.312, 8.545, 20.135], [5.588, 1.948, 21.993], [5.92, 4.332, 16.314], [7.34, 8.311, 22.282], [7.339, 4.429, 23.755], [5.588, 5.724, 23.387], [0.34, 3.057, 22.284], [3.84, 4.428, 23.759], [0.414, 3.232, 20.116], [7.344, 7.129, 18.403], [9.276, 4.33, 16.448], [2.918, 0.088, 14.159], [2.087, 2.993, 18.211], [1.612, 2.256, 14.807], [3.585, 6.7, 16.147], [0.338, 4.427, 23.756], [9.089, 7.193, 21.989], [1.137, 9.083, 12.912], [7.342, 6.871, 23.809], [8.691, 8.639, 17.96], [7.339, 3.061, 22.281], [2.088, 7.19, 21.996], [3.928, 5.836, 19.795], [3.837, 8.309, 22.286], [9.322, 4.97, 19.783], [7.339, 9.679, 23.757], [0.337, 9.676, 23.753], [7.235, 3.244, 20.133], [2.089, 1.94, 21.994], [5.458, 2.99, 18.185], [6.861, 0.394, 18.92], [3.836, 6.87, 23.814], [5.514, 4.554, 19.711], [9.09, 1.943, 21.995], [9.06, 6.02, 17.95], [3.844, 3.296, 20.132], [3.763, 7.094, 18.13], [3.838, 3.06, 22.284], [10.224, 1.878, 14.572], [5.561, 8.264, 18.175], [2.119, 9.665, 19.576], [2.088, 5.72, 23.388], [5.588, 4.476, 21.8], [3.838, 1.62, 23.81], [3.84, 9.678, 23.759], [2.118, 4.602, 19.669], [7.337, 1.622, 23.808], [9.086, 9.72, 21.799], [3.878, 3.975, 16.352], [5.474, 9.676, 19.63], [9.089, 4.47, 21.798], [0.338, 1.618, 23.814], [2.354, 8.475, 18.058], [8.989, 9.711, 19.584], [3.914, 0.522, 19.106], [9.088, 5.723, 23.382], [9.254, 1.131, 19.08], [0.339, 8.306, 22.281], [2.091, 4.469, 21.803], [0.552, 5.189, 16.023], [0.126, 7.549, 16.749], [7.122, 1.952, 12.202], [4.047, 2.429, 13.875], [3.816, 8.56, 20.184], [1.37, 3.788, 11.611], [8.056, 5.533, 13.729], [1.177, 0.575, 18.529], [0.314, 2.114, 18.407], [7.399, 2.984, 16.597], [3.728, 2.114, 18.069], [5.796, 0.281, 12.769], [2.558, 5.222, 16.054], [10.143, 2.176, 16.567], [9.75, 10.472, 14.091], [7.63, 5.5, 15.938], [9.217, 3.587, 14.498], [0.523, 5.836, 19.977], [1.532, 5.987, 11.797], [4.163, 4.222, 13.397]]}, "structure_after_r2SCAN": {"cell_angstrom": [10.5, 10.5, 29.0], "elements": "O O O O Si O O Si O Si O Si O O O O O Si Si O O Si Si Si O Si O O O Si O O O Si Si O O O Si O Si O O Si O Si O O Si O O O O O Si O O O O O O Si O Si Si O O O Si O O Si O O Hf O O O O O Hf O Hf Hf O O O Hf Hf O Hf Hf O O Hf Hf O O O O O O O O O Hf O O Hf Hf O O O O O O O Hf O O O Hf Hf Hf O Hf Hf O O O Hf O O O Hf O O O Hf O Hf O Hf O O Pb O O O O Pb O Ti O Ti Pb Ti O O O O O Pb Ti", "tags": "11101010110011101010101001111111010100000111000000000001100111001111000111221212221211212222211111112212122121221211212111211122221221122111212211111111111111111111", "positions_angstrom": [[2.043, 5.606, 17.718], [8.007, 8.311, 9.67], [9.707, 2.181, 12.017], [5.884, 2.443, 5.458], [0.709, 2.335, 11.303], [0.564, 1.267, 5.373], [6.118, 4.735, 9.954], [8.22, 1.629, 8.258], [8.553, 5.854, 9.274], [4.597, 5.304, 10.148], [4.979, 0.571, 7.223], [3.121, 4.092, 7.641], [3.378, 10.052, 11.684], [3.487, 8.947, 9.102], [9.78, 7.843, 14.462], [8.508, 2.124, 5.218], [6.562, 9.073, 11.818], [9.2, 8.319, 5.835], [1.778, 8.468, 8.974], [8.0, 7.351, 5.229], [5.061, 0.223, 9.879], [5.835, 0.018, 8.476], [7.758, 8.224, 11.274], [1.862, 1.843, 8.735], [3.276, 1.653, 5.589], [4.734, 7.92, 8.804], [8.308, 1.998, 9.805], [3.506, 4.85, 9.036], [9.144, 8.563, 12.066], [10.002, 9.031, 13.395], [8.278, 4.159, 11.296], [1.555, 7.12, 9.753], [7.012, 6.582, 7.506], [7.559, 5.314, 10.44], [3.934, 6.487, 6.128], [1.611, 9.873, 9.818], [9.583, 1.3, 7.455], [5.411, 6.386, 5.433], [4.66, 1.943, 6.408], [0.157, 7.94, 5.186], [6.974, 6.236, 5.905], [1.389, 1.163, 12.22], [3.073, 1.519, 9.74], [8.238, 2.516, 11.336], [1.915, 0.639, 7.644], [9.534, 1.0, 5.851], [1.792, 3.168, 7.773], [2.84, 7.321, 5.268], [8.152, 7.243, 8.466], [7.395, 0.229, 8.07], [2.162, 9.77, 5.383], [4.149, 7.168, 7.569], [7.429, 4.682, 5.587], [3.195, 5.057, 6.353], [1.643, 8.293, 5.766], [3.504, 1.43, 16.324], [4.866, 6.924, 10.042], [9.048, 9.944, 5.584], [7.467, 2.858, 7.5], [7.408, 6.592, 11.472], [3.996, 4.938, 11.593], [3.329, 10.407, 10.065], [4.41, 3.12, 7.497], [1.981, 0.748, 5.998], [2.965, 1.647, 14.797], [0.58, 1.987, 9.728], [5.894, 8.879, 8.329], [2.499, 5.271, 13.834], [7.337, 3.072, 5.892], [9.196, 7.953, 7.438], [1.437, 8.235, 7.362], [2.126, 10.311, 12.711], [5.522, 4.791, 14.046], [-0.006, 8.83, 19.84], [1.815, 0.316, 23.171], [0.062, 6.714, 23.595], [5.498, 5.6, 17.641], [1.818, 9.562, 21.587], [8.964, 3.448, 18.169], [5.316, 9.57, 21.583], [8.814, 0.317, 23.169], [5.315, 7.043, 21.784], [7.303, 2.095, 18.242], [5.315, 0.32, 23.167], [7.066, 5.699, 19.695], [7.044, 8.386, 19.927], [5.315, 1.793, 21.777], [5.738, 4.356, 16.008], [7.066, 8.156, 22.067], [7.066, 4.274, 23.54], [5.315, 5.569, 23.172], [0.067, 2.902, 22.069], [3.566, 4.273, 23.544], [0.151, 3.119, 19.907], [7.085, 6.999, 18.149], [9.056, 4.268, 16.279], [2.793, 0.133, 14.157], [1.864, 2.994, 17.989], [1.526, 2.377, 14.719], [3.293, 6.808, 15.96], [0.065, 4.272, 23.54], [8.816, 7.038, 21.774], [1.076, 9.089, 12.861], [7.068, 6.716, 23.594], [8.381, 8.559, 17.737], [7.066, 2.906, 22.066], [1.815, 7.035, 21.781], [3.682, 5.697, 19.602], [3.564, 8.155, 22.071], [9.065, 4.863, 19.6], [7.066, 9.524, 23.542], [0.064, 9.522, 23.538], [6.971, 3.088, 19.919], [1.815, 1.785, 21.779], [5.182, 2.935, 17.97], [6.649, 0.294, 18.825], [3.563, 6.715, 23.599], [5.284, 4.453, 19.478], [8.816, 1.788, 21.779], [8.846, 5.945, 17.827], [3.575, 3.132, 19.909], [3.522, 7.045, 17.961], [3.565, 2.906, 22.069], [10.164, 1.94, 14.347], [5.324, 8.2, 17.944], [1.862, 9.581, 19.398], [1.815, 5.566, 23.172], [5.315, 4.321, 21.585], [3.564, 1.465, 23.595], [3.566, 9.524, 23.544], [1.874, 4.538, 19.446], [7.064, 1.467, 23.592], [8.813, 9.566, 21.584], [3.696, 4.123, 15.885], [5.24, 9.541, 19.44], [8.816, 4.315, 21.583], [0.065, 1.463, 23.598], [2.102, 8.432, 17.864], [8.674, 9.623, 19.353], [3.694, 0.396, 19.026], [8.815, 5.568, 23.166], [9.027, 0.999, 18.73], [0.066, 8.152, 22.066], [1.817, 4.314, 21.588], [0.261, 5.246, 15.818], [-0.035, 7.499, 16.767], [7.071, 1.913, 12.189], [3.954, 2.443, 13.757], [3.56, 8.401, 19.959], [1.327, 3.757, 11.574], [8.477, 5.888, 13.682], [1.063, 0.58, 18.391], [0.101, 2.059, 18.195], [7.164, 2.966, 16.383], [3.486, 2.014, 18.085], [5.751, 0.296, 12.838], [2.32, 5.316, 15.771], [9.994, 2.189, 16.369], [9.667, 10.51, 13.995], [7.461, 5.559, 15.76], [9.092, 3.6, 14.336], [0.273, 5.728, 19.79], [1.302, 5.972, 11.749], [3.947, 4.289, 13.365]]}, "run_times": ["melt and quench of 2 cells with the learned potential PET-MAD, 64 runs (164 atoms): 3,334 to 6,077 s each on 4 vCPUs (AMD EPYC).", "r²SCAN relaxation, 127 runs (164 atoms): 115 to 1,108 s each on 16 vCPUs (AMD EPYC, Intel Xeon).", "HSE06 single point, 4 runs (164 atoms): 477 to 693 s each on 16 vCPUs (AMD EPYC)."]}